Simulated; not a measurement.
{"formula": "LaCuZr2N4", "space_group": "Cmcm", "property": "elastic stiffness", "method": {"name": "r²SCAN, from the stresses under strains of about 1% with the atoms relaxed, at 0 K", "program": "dft", "known_error": "In our tests of r²SCAN on semiconductors and insulators without moments, the bulk modulus was typically 6% from the measured one (167 crystals), and the shear modulus 4%, mostly too high (57). The strained cells have tetrahedra with Blöchl's correction."}, "notes": ["The constants are the independent ones, in Voigt's notation, with x along a and y in the plane of a and b.", "The first three moduli are a polycrystal's, as Hill's means of Reuss's and Voigt's bounds, and they give the sound speeds and the Debye temperature. The hydrostatic bulk modulus is a single crystal's, in the limit of zero pressure. The minimum conductivity is Cahill's estimate of what vibrations alone would carry in the same solid fully disordered, at high temperature, and isn't the crystal's.", "An elastically stable crystal can still have unstable vibrations."], "caution": "The crystal's structure or ground state is in some doubt; see the notes after the results.", "values": {"bulk_modulus_GPa": 198, "shear_modulus_GPa": 116, "young_modulus_GPa": 290, "poisson_ratio": 0.26, "elastically_stable": true, "elastic_constants_GPa": {"C11": 416, "C12": 104, "C13": 92.2, "C22": 396, "C23": 116, "C33": 348, "C44": 119, "C55": 95.6, "C66": 91.6}, "density_g_per_cm3": 7.09, "hydrostatic_bulk_modulus_GPa": 197, "bulk_modulus_bounds_GPa": [197, 198], "shear_modulus_bounds_GPa": [113, 118], "universal_anisotropy_index": 0.2, "bulk_over_shear_modulus": 1.71, "young_moduli_along_x_y_z_GPa": [377, 344, 305], "linear_compressibilities_along_x_y_z_per_TPa": [1.59, 1.54, 1.94], "longitudinal_sound_speed_km_per_s": 7.04, "transverse_sound_speed_km_per_s": 4.04, "mean_sound_speed_km_per_s": 4.48, "debye_temperature_K": 569, "minimum_lattice_thermal_conductivity_W_per_m_K": 1.5}, "structure": {"cell": {"a": 3.328, "b": 11.035, "c": 11.243}, "sites": [["La", "4c", 0, 0.1023, 0.25], ["Cu", "4c", 0, 0.838, 0.25], ["Zr", "8f", 0, 0.3655, 0.0555], ["N", "4a", 0, 0, 0], ["N", "4c", 0, 0.4424, 0.25], ["N", "8f", 0, 0.264, 0.6066]], "relaxed_in": "r²SCAN", "starting_structure": "a calculated one from the Alexandria database"}, "ground_state": {"method": "r²SCAN", "program": "dft", "energy_above_hull_meV_per_atom": 0, "magnetic_order": "none"}, "notes_on_the_results": {"notes": ["The remaining notes are on the crystal's structure and ground state.", "In r²SCAN, a gap as narrow as this crystal's is often half the real one, or less."]}, "run_times": {"this_property": ["r²SCAN relaxation in a fixed cell for the elastic constants, 6 runs (16 atoms, 2,400 k-points): from 59 s (5 steps) to 2.7 min (6 steps) on 16 vCPUs, summing to 9.1 min."]}}